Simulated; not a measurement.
{"formula": "Ba6Au5P", "space_group": "Immm", "property": "electric field gradients and quadrupole couplings", "method": {"name": "r²SCAN", "program": "dft", "known_error": "These runs use's own PAW data, which differ from the ground state's."}, "notes": ["The gradients are for atoms at rest. Vzz is the tensor's principal value of largest size. A coupling is the size of eQVzz/h, for the isotope's tabulated quadrupole moment Q (Stone, IAEA, INDC(NDS)-0833, 2021). A site's number counts its element's sites in the structure's order.", "Spin–orbit coupling is left out, which can move the gradients at and beside Au. In our tests it moved some heavy elements' by next to nothing, and Bi's in Bi₂Se₃ by over half."], "caution": "Some of these results are doubtful; see the notes after them.", "values": {"sites": {"Ba1": {"Vzz_1e21_V_per_m2": 4.83, "asymmetry": 0.78, "isotope": "137Ba", "quadrupole_coupling_size_MHz": 27.6, "highest_NQR_line_MHz": 15.1}, "Ba2": {"Vzz_1e21_V_per_m2": -4.43, "asymmetry": 0.1, "isotope": "137Ba", "quadrupole_coupling_size_MHz": 25.3, "highest_NQR_line_MHz": 12.7}, "Au1": {"Vzz_1e21_V_per_m2": 12.4, "asymmetry": 0.29, "Vzz_axis": "along b", "isotope": "197Au", "quadrupole_coupling_size_MHz": 164, "highest_NQR_line_MHz": 83.2}, "Au2": {"Vzz_1e21_V_per_m2": -3.15, "asymmetry": 0.12, "Vzz_axis": "along c", "isotope": "197Au", "quadrupole_coupling_size_MHz": 41.6, "highest_NQR_line_MHz": 20.9}, "Au3": {"Vzz_1e21_V_per_m2": 4.06, "asymmetry": 0.88, "Vzz_axis": "along c", "isotope": "197Au", "quadrupole_coupling_size_MHz": 53.7, "highest_NQR_line_MHz": 30.1}, "P": {"Vzz_1e21_V_per_m2": -0.34, "asymmetry": 0.53}}}, "structure": {"cell": {"a": 5.593, "b": 7.947, "c": 16.963}, "sites": [["Ba", "4g", 0, 0.2631, 0], ["Ba", "8l", 0, 0.2446, 0.3382], ["Au", "2b", 0, 0.5, 0.5], ["Au", "4i", 0, 0, 0.167], ["Au", "4j", 0.5, 0, 0.3236], ["P", "2c", 0.5, 0.5, 0]], "relaxed_in": "r²SCAN", "starting_structure": "a calculated one from the Alexandria database"}, "ground_state": {"method": "r²SCAN", "program": "dft", "energy_above_hull_meV_per_atom": 44, "magnetic_order": "none"}, "notes_on_the_results": {"notes": ["At Au2, a coarser mesh of k-points changes the gradient by 10%.", "At Au3, a coarser mesh of k-points changes the gradient by 7%.", "By Löwdin's projections in the DFT code, Au1's d orbitals hold 9.73 electrons, and dxy + dx²−y² − (dxz + dyz)/2 − dz² is −0.01, with z along the axis of Vzz; Au2's d orbitals hold 9.73 electrons, and dxy + dx²−y² − (dxz + dyz)/2 − dz² is 0.00, with z along the axis of Vzz; Au3's d orbitals hold 9.73 electrons, and dxy + dx²−y² − (dxz + dyz)/2 − dz² is 0.00, with z along the axis of Vzz. These counts move charge from anions to cations, so they compare only between sites with like neighbours, and to about 0.03 electron. A positive imbalance makes Vzz more positive, but uneven p orbitals, which aren't counted, often outweigh it.", "The gradient at Au1, Au2 and Au3 is less sure than the known error says. Those of linear gold(I) were 11 to 38% too small, and those of square-planar gold(III) up to 1.9 mm/s off, most of all where the measured one is near zero.", "At Ba1, Ba2 and P, a coarser mesh of k-points may change the gradient by up to a quarter, or by 0.04 × 10²¹ V/m² where it is small.", "Where the asymmetry is near 1, Vzz's sign and axis say little."]}, "run_times": {"this_property": ["r²SCAN single point with electric field gradients (12 atoms, 480 k-points): 2.2 min on 4 vCPUs (Intel Xeon).", "r²SCAN single point with electric field gradients on a coarser k-mesh as a check (12 atoms, 243 k-points): 52 s on 4 vCPUs (Intel Xeon).", "r²SCAN single point (12 atoms, 243 k-points): 19 s on 16 vCPUs (AMD EPYC).", "Together these used 17 vCPU-minutes."]}}